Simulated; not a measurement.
{"formula": "Sc2(TeO3)3", "space_group": "P6_3/m", "property": "relaxed structure and formation energy", "method": {"name": "r²SCAN", "program": "our DFT code", "known_error": "On oxides and halides in our tests, it missed measured formation enthalpies by 0.07 eV per atom and volumes by 1% on average. Its competing phases and elements may have used any of our builds. Put on one zero, their energies agreed within 0.13 meV per atom in nine of ten, but about one magnetic run in fifty ended in another state."}, "notes": ["A learned potential took the relaxation's first steps, and DFT finished it. No distortion of lower symmetry was looked for, except any that an order of spins or orbitals brings, so the crystal may be unstable against one.", "The values with spin–orbit coupling rest on a further run, with no atom moved. All the others leave it out. In our tests on six compounds, our DFT code and VASP differed by 0.01 eV per atom on average in the coupling's effect on the formation energy.", "The hull is built from a list of measured and predicted phases of these elements, in the same method. Most of those were relaxed by a learned potential and then loosely by DFT, which in a few left the potential's cell as it was.", "In our tests the cohesive energies of 22 transition metals missed by 0.4 eV per atom on average, and a compound carries its elements' errors in proportion.", "A label such as O1 counts that element's sites, in the structure's order.", "The formation energy is relative to hcp Sc (ferromagnetic in r²SCAN, unlike the real metal; the moments lower that metal by about 40 meV per Sc atom), trigonal Te and O₂ molecules.", "The gap in r²SCAN is typically 20 to 30% too narrow, by our tests."], "caution": "Some of these results are doubtful; see the notes after them.", "values": {"formation_energy_eV_per_atom": -2.078, "energy_above_hull_meV_per_atom": 14, "cohesive_energy_eV_per_atom": 4.97, "band_gap_eV": 4.26, "gap_is_direct": false, "least_direct_gap_eV": 4.29, "density_g_per_cm3": 4.33, "volume_Å3_per_atom": 16.89, "magnetic_order": "none", "formation_energy_with_spin_orbit_eV_per_atom": -2.066, "band_gap_with_spin_orbit_eV": 4.24, "least_direct_gap_with_spin_orbit_eV": 4.26, "dimensions_of_bonding": 3, "is_polar": false, "nearest_neighbours_Å": {"Te–O": 1.85, "Sc–O": 2.03}, "neighbours": {"Sc": "6 O (3 at 2.03 and 3 at 2.19 Å) [ScO₆ octahedron, angles 75 to 102°]", "Te": "3 O (2 at 1.85 and 1 at 1.88 Å) [TeO₃ trigonal pyramid]", "O1": "1 Te at 1.88 Å and 2 Sc at 2.19 Å", "O2": "1 Te at 1.85 Å and 1 Sc at 2.03 Å (Te–O–Sc 146°)"}, "shortest_distances_of_other_pairs_Å": {"Sc–Sc": 3.11}, "lowest_mixture_of_other_formulas": [{"formula": "Sc2Te5O13", "space_group": "P-1", "share_of_atoms": 0.794, "formation_energy_eV_per_atom": -1.791, "structure_is_from": "the Materials Project"}, {"formula": "Sc6TeO12", "space_group": "R-3", "share_of_atoms": 0.201, "formation_energy_eV_per_atom": -3.33, "structure_is_by_analogy": true}, {"formula": "Te", "share_of_atoms": 0.005}], "energy_above_that_mixture_meV_per_atom": 13}, "measured": ["Measured on Sc2Te3O9 (P21/c): volume 14.97 Å³/atom (298 K, diffraction)."], "structure": {"cell": {"a": 8.428, "c": 7.689}, "sites": [["Sc", "4f", "1/3", "2/3", 0.0476], ["Te", "6h", 0.2913, 0.0242, 0.25], ["O", "6h", 0.1278, 0.5225, 0.25], ["O", "12i", 0.1791, 0.76, 0.5671]], "relaxed_in": "r²SCAN", "before_relaxation": {"source": "a guess, made by putting other elements into another crystal's structure, and relaxing or resizing it with learned potentials", "space_group": "P6_3/m", "cell": {"a": 8.47, "c": 7.698}, "sites": [["Sc", "4f", "1/3", "2/3", 0.0474], ["Te", "6h", 0.2907, 0.0245, 0.25], ["O", "6h", 0.1305, 0.5211, 0.25], ["O", "12i", 0.1776, 0.7571, 0.5662]]}}, "notes_on_the_results": {"notes": ["Through its 6 O, Sc shares a face with 1 Sc, and corners with 6 Te. Through its 3 O, Te shares corners with 4 Sc.", "The crystal lies 14 meV per atom above another structure of this formula, one built by analogy with a form of In₂Te₃O₉, in space group Pnma. That structure has a formation energy of −2.092 eV per atom and 14.1 Å³ per atom, and is listed with 56 atoms in its primitive cell. On its own mesh of k-points, that structure's gap is 3.8 eV in r²SCAN.", "Another structure of this formula, a measured one (COD 4338818) in space group P2_1/c, lies 7 meV per atom below the crystal.", "The relaxed crystal is itself among the listed phases, one built by analogy with a form of Sc₂Se₃O₉.", "No moments survive from a start with parallel spins.", "The band gap is indirect, from H to K. The least direct gap lies at K."]}, "run_times": {"relaxation_and_ground_state": ["The learned potential PET-MAD, first guess at the structure, which DFT may not use (28 atoms): 16 s on 4 vCPUs (AMD EPYC).", "Our DFT code, r²SCAN single point, 2 runs (28 atoms, 3×3×3 k-mesh): 8 s and 24 s (spin-polarised) on 4 vCPUs (Intel Xeon).", "Our DFT code, r²SCAN single point (28 atoms, 5×5×5 k-mesh): 8 s on 16 vCPUs (Intel Xeon).", "Our DFT code, r²SCAN relaxation (28 atoms, 3×3×3 k-mesh, 7 steps): 11 s on 16 vCPUs (AMD EPYC).", "Our DFT code, r²SCAN single point with band energies, 3 runs (28 atoms, 3×3×3 k-mesh): from 11 s (bands at 49 k-points) to 13 s (bands at 43 k-points) on 16 vCPUs, summing to 35 s.", "Our DFT code, r²SCAN+SOC single point with band energies (28 atoms, 3×3×3 k-mesh, bands at 11 k-points): 18 s on 16 vCPUs (AMD EPYC).", "Together these used 22 vCPU-minutes."]}}